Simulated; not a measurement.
{"formula": "BaZnF4", "space_group": "Cmc2_1", "property": "the elastic constants, and the bulk, shear and Young's moduli", "method": {"name": "small strains, starting from the crystal as relaxed in vdW-DF3-opt2", "program": "VASP 6.6.1", "run_in": "vdW-DF3-opt2", "as_run": ["VASP strained the relaxed crystal, in vdW-DF3-opt2."], "by_quantity": ["bulk modulus: vdW-DF3-opt2, Hill's mean"], "in_general": "The cell is strained slightly along each independent direction, its atoms are relaxed, and the elastic constants are read from the stresses, in the ground state's own method and magnetic order. The moduli are Hill's means for a dense polycrystal at 0 K. They say how a perfect crystal gives at first, and nothing of when it yields or breaks. Our DFT code, VASP or ABINIT gives the forces and stresses, and our own scripts fit the constants to them. Outside our DFT code they also relax the atoms, and they correct VASP's stress for its cutoff."}, "notes": ["VASP strained the relaxed crystal, in vdW-DF3-opt2."], "values": {"bulk_modulus_in_GPa": 59, "shear_modulus_in_GPa": 25, "Young's_modulus_in_GPa": 66}, "structure": {"cell": {"a": 4.23, "b": 14.483, "c": 5.818}, "sites": [["Ba", "4a", 0, 0.1464, 0], ["Zn", "4a", 0, 0.4115, 0.0372], ["F", "4a", 0, 0.0774, 0.5491], ["F", "4a", 0, 0.3, 0.242], ["F", "4a", 0, 0.3299, 0.7651], ["F", "4a", 0, 0.4703, 0.3668]], "relaxed_in": "vdW-DF3-opt2", "starting_structure": "a measured one from the Crystallography Open Database"}, "notes_on_the_results": {"notes": ["Elastic constants in GPa (atoms relaxed under strains of about 1%, x along a and y in the plane of a and b): C₁₁ = 133, C₁₂ = 44.9, C₁₃ = 64.3, C₂₂ = 72.3, C₂₃ = 34.3, C₃₃ = 77.1, C₄₄ = 18.3, C₅₅ = 41.0, C₆₆ = 28.5.", "A polycrystal, by Hill's mean: bulk modulus 58.9 GPa, shear modulus 25.2 GPa, Young's modulus 66.2 GPa, Poisson's ratio 0.31."]}, "run_times": {"this_calculation": ["The learned potential PET-OMat, finite-difference Hessian to precondition DFT's relaxation, 7 runs (12 atoms): 11 to 15 s each on 4 vCPUs, summing to 96 s.", "VASP, vdW-DF3-opt2 relaxation in a fixed cell for the elastic constants, 7 runs (12 atoms, 135 k-points): from 2.8 min (2 steps) to 7.1 min (3 steps) on 16 vCPUs, summing to 40 min.", "Together these used 11 vCPU-hours."]}}